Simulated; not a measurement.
{"formula": "Sc4AuGaC2", "space_group": "P-6m2", "property": "relaxed structure and formation energy", "method": {"name": "r²SCAN", "program": "dft", "known_error": "On alloys and other crystals with few anions or none in our tests, it missed measured formation enthalpies by 0.05 eV per atom and volumes by 1.5% on average. Its competing phases and elements may have used any of our builds. Put on one zero, their energies agreed within 0.13 meV per atom in nine of ten, but about one magnetic run in fifty ended in another state."}, "notes": ["A learned potential took the relaxation's first steps, and DFT finished it. No distortion of lower symmetry was looked for, except any that an order of spins or orbitals brings, so the crystal may be unstable against one.", "The values with spin–orbit coupling rest on a further run, with no atom moved and the spins started along c. All the others leave it out.", "The hull is built from a list of measured and predicted phases of these elements, in the same method. Most of those were relaxed by a learned potential and then loosely by DFT, which in a few left the potential's cell as it was.", "In our tests the cohesive energies of 22 transition metals missed by 0.4 eV per atom on average, and a compound carries its elements' errors in proportion.", "The states at the Fermi level are averaged over about 0.1 eV.", "A label such as Sc1 counts that element's sites, in the structure's order.", "Our list of phases has no other structure of this formula, so none was compared."], "caution": "Some of these results are doubtful; see the notes after them.", "values": {"formation_energy_eV_per_atom": -0.671, "energy_above_hull_meV_per_atom": 72, "cohesive_energy_eV_per_atom": 5.37, "band_gap_eV": 0.0, "states_at_fermi_level_per_eV_per_atom": 0.5, "unenhanced_sommerfeld_coefficient_mJ_per_K2_per_mol_of_atoms": 1.17, "density_g_per_cm3": 5.78, "volume_Å3_per_atom": 16.91, "magnetic_order": "ferromagnetic", "kind_of_order_is_decided_in_this_method": false, "net_moment_μB_per_formula_unit": 0.27, "formation_energy_with_spin_orbit_eV_per_atom": -0.671, "band_gap_with_spin_orbit_eV": 0.0, "states_at_fermi_level_with_spin_orbit_per_eV_per_atom": 0.43, "dimensions_of_bonding": 3, "is_polar": false, "nearest_neighbours_Å": {"Sc–C": 2.25, "Sc–Au": 2.92, "Sc–Ga": 2.99}, "neighbours": {"Sc1": "3 C at 2.33 Å, 3 Ga at 2.99 Å and 9 Sc (3 at 3.12 and 6 at 3.36 Å)", "Sc2": "3 C at 2.25 Å, 3 Au at 2.92 Å and 9 Sc (3 at 3.12 and 6 at 3.36 Å)", "Au": "6 Sc at 2.92 Å and 6 Au at 3.36 Å", "Ga": "6 Sc at 2.99 Å", "C": "6 Sc (3 at 2.25 and 3 at 2.33 Å) [CSc₆ octahedron, angles 86 to 96°]"}, "shortest_distances_of_other_pairs_Å": {"Ga–Ga": 3.36}, "lowest_mixture_of_other_formulas": [{"formula": "Sc3GaC", "space_group": "Pm-3m", "share_of_atoms": 0.536, "formation_energy_eV_per_atom": -0.786, "structure_is_from": "the Materials Project"}, {"formula": "Sc3C4", "space_group": "P4/mnc", "share_of_atoms": 0.25, "formation_energy_eV_per_atom": -0.554, "structure_is_from": "the Materials Project"}, {"formula": "ScAu2", "space_group": "I4/mmm", "share_of_atoms": 0.161, "formation_energy_eV_per_atom": -0.874, "structure_is_from": "the Materials Project"}, {"formula": "ScAuGa", "space_group": "Imm2", "share_of_atoms": 0.054, "formation_energy_eV_per_atom": -0.805, "structure_is_by_analogy": true}], "energy_above_that_mixture_meV_per_atom": 72}, "structure": {"cell": {"a": 3.364, "c": 13.802}, "sites": [["Sc", "2g", 0, 0, 0.3348], ["Sc", "2h", "1/3", "2/3", 0.158], ["Au", "1a", 0, 0, 0], ["Ga", "1d", "1/3", "2/3", 0.5], ["C", "2i", "2/3", "1/3", 0.241]], "relaxed_in": "r²SCAN", "before_relaxation": {"source": "a calculated one from the Open Quantum Materials Database", "space_group": "P-6m2", "cell": {"a": 3.362, "c": 13.943}, "sites": [["Sc", "2g", 0, 0, 0.3346], ["Sc", "2h", "1/3", "2/3", 0.1591], ["Au", "1a", 0, 0, 0], ["Ga", "1d", "1/3", "2/3", 0.5], ["C", "2i", "2/3", "1/3", 0.2421]]}}, "notes_on_the_results": {"notes": ["Through its 3 C, each Sc shares edges with 3 Sc, and corners with 9 Sc (Sc–C–Sc 92 to 177°). That count leaves out Au and Ga.", "The formation energy is relative to hcp Sc (ferromagnetic in r²SCAN, unlike the real metal; the moments lower that metal by about 40 meV per Sc atom), fcc Au, α-Ga and graphite.", "The magnetic order is undecided, since no order with opposed spins was tried. DFT often gives a metal weak moments that the real one lacks, so this one's may not be real."]}, "run_times": {"relaxation_and_ground_state": ["The learned potential PET-MAD, first guess at the structure, which DFT may not use (8 atoms): 16 s on 4 vCPUs (Intel Xeon).", "r²SCAN single point, 5 runs (8 atoms): from 6 s (363 k-points, light settings) to 30 s (900 k-points, spin-polarised) on 4 vCPUs, summing to 72 s.", "r²SCAN relaxation (8 atoms, 363 k-points, spin-polarised, 6 steps): 49 s on 16 vCPUs (Intel Xeon).", "r²SCAN single point with band energies (8 atoms, 900 k-points, bands at 148 k-points, spin-polarised): 39 s on 16 vCPUs (Intel Xeon).", "r²SCAN single point with density of states (8 atoms, 243 k-points, 1,944-point k-mesh for the density of states, spin-polarised): 9 s on 16 vCPUs (AMD EPYC).", "r²SCAN+SOC single point with density of states (8 atoms, 243 k-points, 1,944-point k-mesh for the density of states): 44 s on 16 vCPUs (Intel Xeon).", "Together these used 43 vCPU-minutes."]}}